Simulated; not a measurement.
{"formula": "Tl5SbS6", "space_group": "C2/m", "property": "Mössbauer parameters", "of": {"nucleus": "121Sb"}, "method": {"name": "r²SCAN+rVV10", "program": "dft", "known_error": "In our tests its isomer shifts missed 16 measured ones by 0.5 mm/s on average, and its quadrupole couplings missed 83 measured ones of various elements, three of them Sb's, by 10% in the median."}, "notes": ["The parameters are for atoms at rest. Velocities are for the γ ray of 37.13 keV. The coupling is eQVzz, for the ground level's tabulated quadrupole moment Q of −543 mb (Stone, IAEA, INDC(NDS)-0833, 2021).", "The isomer shift is against InSb, from the density at the nucleus by a straight line that is fitted to the measured shifts of 16 sites. In our tests that line put InSb itself at +0.47 mm/s, and not at zero. How well it ranks similar crystals hasn't been tested.", "Spin–orbit coupling is left out, which can move the gradients at and beside Tl and Sb. In our tests it moved some heavy elements' by next to nothing, and Bi's in Bi₂Se₃ by over half."], "caution": "The crystal's structure or ground state is in some doubt; see the notes after the results.", "structure": {"cell": {"a": 6.88, "b": 11.911, "c": 7.667, "beta": 107.52}, "sites": [["Tl", "2a", 0, 0, 0], ["Tl", "4g", 0, 0.3342, 0], ["Tl", "4h", 0, 0.1667, 0.5], ["Sb", "2d", 0, 0.5, 0.5], ["S", "4i", 0.2341, 0, 0.7072], ["S", "8j", 0.2367, 0.3323, 0.7087]], "relaxed_in": "r²SCAN+rVV10", "starting_structure": "a calculated one from the Alexandria database"}, "values": {"sites": {"Sb": {"isomer_shift_mm_per_s": -8.4, "quadrupole_coupling_mm_per_s": -0.72, "Vzz_1e21_V_per_m2": 1.64, "asymmetry": 0.32, "Vzz_axis": "at 56° to its shortest bond (to S)"}}}, "ground_state": {"method": "r²SCAN+rVV10", "program": "dft", "energy_above_hull_meV_per_atom": 32, "magnetic_order": "none"}, "notes_on_the_results": {"notes": ["By Löwdin's projections, Sb's valence shell holds 1.92 s and 2.25 p electrons, of which the p orbital along the axis of Vzz holds 0.75 electrons, and the two across it 0.75 each on average. These counts move charge from anions to cations, so they compare only between sites with like neighbours, and to about 0.03 electron. In our tests an imbalance of under 0.2 electron followed the gradient poorly. In a few test crystals an s electron was worth about −19 mm/s of shift, and a p electron +1.", "The remaining notes are on the crystal's structure and ground state.", "In r²SCAN+rVV10, a gap as narrow as this crystal's is often half the real one, or less."]}, "run_times": {"this_property": ["r²SCAN+rVV10 single point with electric field gradients (12 atoms, 160 k-points): 6 s on 16 vCPUs (Intel Xeon).", "r²SCAN+rVV10 single point (12 atoms, 160 k-points): 8 s on 16 vCPUs (Intel Xeon).", "Together these used 3.7 vCPU-minutes."]}}